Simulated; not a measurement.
{"formula": "Zr3RuGa3Ge2", "space_group": "P-62m", "property": "optical response and colour of a metal", "method": {"name": "r²SCAN", "program": "dft", "known_error": "In our tests on 21 metals, its reflectance near 633 nm missed the measured one by 4 percentage points in the median, but by 19 to 28 in copper, TiN and AuAl₂, and in an earlier test by 38 in VN."}, "notes": ["The spectrum is that of independent particles, without local fields or spin–orbit coupling. The free electrons' damping isn't calculated, but taken as 0.1 eV. The transitions between bands are smeared by 0.1 eV, and their lifetimes, which would smooth peaks and dips, are left out.", "A reflectance is a flat surface's at normal incidence, and the colour is that of its mirror reflection in daylight. They and ε are means over polarisations. The film is free-standing and has that mean ε, and the sunlight is AM1.5G. The sphere is far smaller than the wavelength, and a value for a range is a mean over photon energy. The dip is the lowest clear local minimum from 390 to 750 nm, and its place is only rough.", "The lowest plasmon is taken as the first energy at which ε₁ rises through zero with an ε₂ under 2, or under 5 if that zero is sharp. The strongest peak of energy loss can lie far higher. Over 8 eV ε₁ often grazes zero, so the plasmon can be many eV wide, and another zero could have counted. Its energy hasn't been tested against measurement."], "structure": {"cell": {"a": 6.683, "c": 4.029}, "sites": [["Zr", "3f", 0.4122, 0, 0], ["Ru", "1a", 0, 0, 0], ["Ga", "3g", 0.762, 0, 0.5], ["Ge", "2d", "1/3", "2/3", 0.5]], "relaxed_in": "r²SCAN", "starting_structure": "a calculated one from the Alexandria database"}, "values": {"unscreened_plasma_energy_of_free_electrons_eV": 3.08, "polarisation_of_plasmon_and_onset": "none, as they are those of the mean ε", "lowest_plasmon_eV": 16.86, "interband_onset_eV": null, "reflectance_percent": {"450 nm": 48, "550 nm": 48, "633 nm": 51, "650 nm": 53}, "permittivity_at_633_nm": {"ε1": 5.8, "ε2": 22}, "dip_in_reflectance": {"wavelength_nm": 480, "reflectance_percent": 47}, "interband_ε2": {"0.5 eV": 46, "0.75 eV": 37, "1 eV": 24, "1.25 eV": 21, "1.5 eV": 22, "2 eV": 21, "3 eV": 23, "5 eV": 12}, "colour_CIELAB": {"L*": 75, "a*": 2, "b*": 1, "C*": 2}, "sunlight_absorbed_by_an_opaque_piece_percent": 47, "daylight_through_a_10_nm_film_percent": 22, "width_of_hyperbolic_range_eV": 0.0, "absorption_of_a_small_sphere_in_water_um2_per_um3": {"400 to 700 nm": 9.6, "700 to 1350 nm": 4.1}, "mean_interband_ε2_from_800_to_2500_nm": 29}, "ground_state": {"method": "r²SCAN", "program": "dft", "energy_above_hull_meV_per_atom": 86, "magnetic_order": "none"}, "notes_on_the_results": {"notes": ["The mean ε₁ first rises through zero at 0.43 eV, but with an ε₂ of 57 that is too damped to count as a plasmon. The lowest zero that is sharp, or has little loss, is the plasmon at 16.86 eV.", "Up to 8 eV, the mean ε₂ of the transitions between bands has local peaks of 46 at 0.5 eV, 30 at 1.7 eV and 24 at 3.2 eV. It is already over 1 at 0.3 eV, the lowest energy that is looked at, so no onset is given. A clear window, in which it stays under 1 just above the plasmon, is looked for only where the plasmon lies under 5 eV.", "The absorption of a small sphere of it in water has no strong, clear peak between 0.5 and 5 eV, but rises to 46 μm² per μm³ by 5 eV. The sphere's plasmon needs ε₁ near −3.5 and a small ε₂.", "From 0.66 eV to 1.08 eV, ε₁ is negative for one polarisation and positive for another, and that is the widest of several such stretches. But to count as hyperbolic it has to be larger in size than ε₂ in both, and no such range is 0.05 eV wide. Within that stretch it comes nearest at 0.96 eV, where ε is −5.2 + 33i across c and 24 + 15i along c."]}, "run_times": {"this_property": ["r²SCAN single point with independent-particle optics (9 atoms, 539 k-points, 128 bands, k·p interpolation between the k-points): 2.3 min on 4 vCPUs (Intel Xeon)."]}}